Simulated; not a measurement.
{"formula": "Ba2MnS4", "space_group": "Pnma", "property": "relaxed structure and formation energy", "method": {"name": "r²SCAN+rVV10", "program": "dft"}, "notes": ["A learned potential took the relaxation's first steps, and DFT finished it. No distortion of lower symmetry was looked for, except any that an order of spins or orbitals brings, so the crystal may be unstable against one.", "The hull is built from a list of measured and predicted phases of these elements, in the same method. Most of those were relaxed by a learned potential and then loosely by DFT, which in a few left the potential's cell as it was.", "In our tests the cohesive energies of 22 transition metals missed by 0.4 eV per atom on average, and a compound carries its elements' errors in proportion.", "The states at the Fermi level are averaged over about 0.1 eV.", "A label such as Ba1 counts that element's sites, in the structure's order.", "The formation energy is relative to bcc Ba, antiferromagnetic δ-Mn (lower in r²SCAN+rVV10 than its usual form) and orthorhombic S₈.", "Our list of phases has no other structure of this formula, so none was compared.", "Without a U, r²SCAN+rVV10 can turn an insulating sulfide or selenide with moments into a metal, as r²SCAN did GaV₄S₈ in our tests, though most such metals had no gap in HSE06 either.", "r²SCAN+rVV10 can give a metal moments that are too large, or that the real one lacks, and can choose the wrong order."], "values": {"formation_energy_eV_per_atom": -1.723, "energy_above_hull_meV_per_atom": 61, "cohesive_energy_eV_per_atom": 4.61, "band_gap_eV": 0.0, "states_at_fermi_level_per_eV_per_atom": 0.25, "unenhanced_sommerfeld_coefficient_mJ_per_K2_per_mol_of_atoms": 0.58, "density_g_per_cm3": 4.25, "volume_Å3_per_atom": 25.58, "magnetic_order": "ferromagnetic", "kind_of_order_is_decided_in_this_method": true, "net_moment_μB_per_formula_unit": 3.0, "dimensions_of_bonding": 3, "is_polar": false, "nearest_neighbours_Å": {"Mn–S": 2.14, "Ba–S": 3.17}, "neighbours": {"Ba1": "9 S at 3.17 to 3.39 Å", "Ba2": "11 S at 3.25 to 3.96 Å and 1 Mn at 3.67 Å", "Mn": "4 S (2 at 2.14, 1 at 2.17 and 1 at 2.20 Å) [MnS₄ tetrahedron, angles 103 to 123°]", "S1": "1 Mn at 2.20 Å and 5 Ba at 3.25 to 3.77 Å", "S2": "1 Mn at 2.17 Å and 5 Ba at 3.17 to 3.65 Å", "S3": "1 Mn at 2.14 Å and 5 Ba (4 at 3.20 to 3.32 and 1 at 3.96 Å)"}, "shortest_distances_of_other_pairs_Å": {"Ba–Mn": 3.61}, "lowest_mixture_of_other_formulas": [{"formula": "BaMnS3", "space_group": "Pnma", "share_of_atoms": 0.714, "formation_energy_eV_per_atom": -1.518, "structure_is_from": "OQMD"}, {"formula": "BaS", "space_group": "Fm-3m", "share_of_atoms": 0.286, "formation_energy_eV_per_atom": -2.448, "structure_is_from": "the Materials Project"}], "energy_above_that_mixture_meV_per_atom": 61}, "structure": {"cell": {"a": 9.066, "b": 6.608, "c": 11.957}, "sites": [["Ba", "4c", 0.0198, 0.25, 0.1658], ["Ba", "4c", 0.3707, 0.25, 0.903], ["Mn", "4c", 0.2741, 0.25, 0.5718], ["S", "4c", 0.0129, 0.25, 0.8933], ["S", "4c", 0.1828, 0.25, 0.4037], ["S", "8d", 0.1736, 0.5118, 0.6455]], "relaxed_in": "r²SCAN+rVV10", "before_relaxation": {"source": "a calculated one from the Alexandria database", "space_group": "Pnma", "cell": {"a": 9.135, "b": 6.661, "c": 12.224}, "sites": [["Ba", "4c", 0.0215, 0.25, 0.165], ["Ba", "4c", 0.3695, 0.25, 0.909], ["Mn", "4c", 0.2704, 0.25, 0.5716], ["S", "4c", 0.0075, 0.25, 0.8968], ["S", "4c", 0.1869, 0.25, 0.4042], ["S", "8d", 0.1707, 0.5117, 0.6445]]}}, "notes_on_the_results": {"notes": ["Through its 9 S, Ba1 shares faces with 8 Ba, edges with 2 Ba and 3 Mn, and corners with 6 Ba and 3 Mn. Through its 11 S, Ba2 shares faces with 10 Ba and 2 Mn, edges with 2 Mn, and corners with 10 Ba and 1 Mn. Through its 4 S, Mn shares faces with 2 Ba, edges with 5 Ba, and corners with 4 Ba."], "on_the_method": {"known_error": "On compounds with a large volume per atom in our tests, it missed measured formation enthalpies by 0.06 eV per atom and volumes by 1.7% on average. Its competing phases and elements may have used any of our builds. Put on one zero, their energies agreed within 0.13 meV per atom in nine of ten, but about one magnetic run in fifty ended in another state."}}, "run_times": {"relaxation_and_ground_state": ["The learned potential PET-OMat, first guess at the structure, which DFT may not use (28 atoms): 12 s on 4 vCPUs (Intel Xeon).", "r²SCAN+rVV10 single point, 21 runs: from 11 s (28 atoms, 72 k-points, light settings) to 1.9 min (56 atoms, 80 k-points, spin-polarised) on 16 vCPUs (AMD EPYC), summing to 14 min.", "r²SCAN+rVV10 relaxation, 6 runs (spin-polarised): from 44 s (28 atoms, 48 k-points, 5 steps) to 2.8 min (56 atoms, 40 k-points, 9 steps) on 16 vCPUs (AMD EPYC), summing to 11 min.", "r²SCAN+rVV10 single point with band energies, 2 runs (28 atoms, 160 k-points, spin-polarised): 66 s (bands at 26 k-points) and 1.8 min (bands at 87 k-points) on 16 vCPUs (AMD EPYC).", "Together these used 7.5 vCPU-hours."]}}